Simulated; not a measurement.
{"property": "core-level binding energies and their shifts (XPS)", "surface": "hydroxylated monoclinic HfO₂(-111), with 2.3 terminal OH and 2.3 bridging OH per nm²", "species": "tBuCOOH (pivalic acid), adsorbed whole. 1 of its O is bonded to 1 Hf of the surface. It donates 1 hydrogen bond.", "structure_from": "r²SCAN+rVV10 in our DFT code relaxed it, after a search with a learned potential. It's the lowest structure found in which the adsorbate stays whole, but the search also met a lower product of a reaction. In that functional it lies at -1.75 eV from the clean slab and the free adsorbate.", "series": ["Core levels after adsorption of the carboxylic acids, RCOOH, on hydroxylated monoclinic HfO₂(-111), with 2.3 terminal OH and 2.3 bridging OH per nm², changing the group R", "Core levels after adsorption of tBuCOOH on hydroxylated crystalline oxides, changing the oxide", "Core levels after adsorption of tBuCOOH on the metals, nitrides and oxides that meet in selective deposition, changing the surface"], "slab": "The slab was cut from the bulk crystal, with 3 trilayers, of which the lowest is held. Water was split on it, at places that were sought with the learned potential PET-MAD and ranked in r²SCAN+rVV10. Its back has the same ending, which is held too. Here its cell has 22 H, 80 O, 36 Hf and 5 C in all, on 1.31 nm², which makes 0.76 of the added species per nm². A terminal OH can lean over to bridge two Hf at almost no change of energy, so an adsorbate can move it. On the like face of ZrO₂ every OH is bridging.", "definition": "A binding energy is the energy that takes one electron out of that atom's core shell, with the other electrons relaxed and the nuclei held, as in the main line of an X-ray photoelectron spectrum (XPS). It counts from the clean face's vacuum level, with the substrate's own lines held where they are on the clean face, as spectra are aligned in practice. A measured spectrum counts from the sample's Fermi level, and so lies several eV lower, so it's the distances between the lines here, the substrate's included, that compare with one. A shift is this line less the other, so that a positive one is a higher binding energy. Its initial-state part is the change in the depth of the shell's Kohn–Sham level without a hole, and its final-state part is the rest, which is negative where the hole is better screened. Satellites, multiplets and vibrations are left out.", "method": "Plane-wave PAW DFT in VASP 6.6.1, in r²SCAN, HSE06 and PBEsol, all on that one structure, with a cutoff of 450 eV, real-space projectors, Gaussian smearing of 0.05 eV, the Γ point, and the Coulomb kernel cut off across the vacuum. The PAW files are H, O, Hf_sv_GW and C. Each energy is the difference of two self-consistent total energies, with and without the hole (ΔSCF). The hole is spherical and has no spin, and the rest of the core is frozen. The runs have no spin. The electron leaves the slab. Our own classical correction turns the thin slab, with a hole in every cell, into a thick solid with one hole. It treats the hole as a charge in a layered dielectric (after Komsa and Pasquarello, Phys. Rev. Lett. 110, 095505, 2013), whose permittivity is the slab's own answer to a field in r²SCAN. With a hole the bands' fillings are held, with few or no empty bands, so VASP's warnings of too few bands and of their order are expected. The energy is minimised until a step gains under 3 meV, or for at most 16 steps (twice, if those still gain over 30), in PBEsol from the ground state's orbitals, and then in each other functional from the last one's. That aims at the state which grows out of the ground state, though where the hole pulls an empty level down, electrons can drift into it. Charges are Bader's, from critic2, and count the hole's own. They're only a rough guide to a shift, since a hole makes its atom's basin swell, and the border between two atoms of one element moves easily. So a species' gain of Bader electrons overstates what the hole draws from the slab, most of all where its atom is bonded to the surface. A bond here is a distance within about 0.4 Å of the sum of two covalent radii.", "scale": "The calculation gives only differences, so each functional is made to match one measured line of each element, which no shift depends on: O 1s at 539.9 eV in H2O gas (as given by Ozaki et al., 2016); C 1s at 290.84 eV in CH4 gas (as given by Wang and Chong, 2025); Hf 4f7/2 at 14.2 eV from the Fermi level in hafnium (as given by the X-Ray Data Booklet), with HSE06 made to match r²SCAN on HfCl4 gas instead. ", "known_errors": "Our lab check was on OH, water and small molecules on oxides, half of them on TiO₂. r²SCAN missed 14 measured shifts between two lines of one element in one sample by 0.30 eV on average, or 11% of their mean size (HSE06 by 0.31 eV and PBEsol by 0.29 eV), and by 1.1 at most, and had the right sign in 14 of the 14 of 0.2 eV or more. It missed 4 distances between lines of unlike elements by 0.34 eV on average, or 0.16% (HSE06 by 0.26 eV and PBEsol by 0.53 eV), and by 0.5 at most. That met our own marks. It had no case like this one, with such a species on this sort of substrate, so these values' errors may be larger. A transition metal's own line in a compound is less sure: r²SCAN missed 6 measured shifts of Ti, Cr, Fe and Co between gases by 0.45 eV on average, or 18% (HSE06 by 0.30 eV). The scale of Hf is set in a metallic crystal, and carries over to other materials less well. On such scales r²SCAN's binding energies of gases were off from measurements by -0.1 to +0.1 eV for Sn, -1.2 to -0.3 eV for Ti, -1.1 to -0.3 eV for Cr, +0.3 to +0.4 eV for Fe and +0.2 to +0.9 eV for Co (at most 0.3%), and no other element was tested. A distance between such a line and another element's has that error too, and shifts between like compounds should be surer. On the molecules by which we chose the PAW files, r²SCAN's shifts differed on average from those of all-electron PySCF, whose whole core relaxes, by 0.03 eV for O (2%; 8 molecules; 0.05 eV in the final-state part alone), 0.05 eV for C (1%; 10 molecules; 0.03 eV in the final-state part alone) and 0.04 eV for Hf (2%; 3 molecules; 0.25 eV in the final-state part alone). In tests on a few insulators and semiconductors, a line moved by 0.03 eV on average and 0.16 at most with the holes twice as far apart, at the same coverage (21 holes, in PBEsol); by 0.03 eV on average and 0.10 at most with a thicker slab (9 holes, in PBEsol); by 0.01 eV on average and 0.08 at most with a finer k-mesh (15 holes, in PBEsol); by 0.03 eV on average and 0.13 at most with a cutoff of 600 eV and exact projectors (9 holes, in r²SCAN). Between our thin slabs of one compound, the distance of the substrate's own lines from each other varies by up to about 0.4 eV (0.7 in SrTiO₃). No shift of a surface species from a free molecule was checked against measurements, and such a one also has the error of the face's vacuum level. The lines are for this coverage, and include the field of the species in the other cells. In three PBEsol tests outside metals, a quarter of the coverage moved a line by 0.14 to 0.37 eV, or 14 to 27% of the species' change to the vacuum level. A line also depends on its structure: bonds 0.02 Å shorter moved one molecule's Hf 4f by 0.22 eV.", "substrate": {"about": "Its own lines are of a hole on one atom near the clean slab's middle, which is only 5 Å under its outermost atoms, moved by their initial-state shifts to the mean of that element's atoms there.", "binding_energy_eV": {"Hf 4f7/2": {"r²SCAN": 21.33, "HSE06": 21.31, "PBEsol": 20.97}, "O 1s": {"r²SCAN": 535.2, "HSE06": 535.2, "PBEsol": 535.35}}, "standard_deviation_of_those_atoms'_levels_in_r²SCAN_eV": {"Hf": 0.05, "O": 0.21}, "electronic_permittivity_in_the_slab's_middle_in_r²SCAN": 4.5, "change_of_the_vacuum_level_from_the_clean_face's_in_r²SCAN_eV": -0.4}, "lines": [{"line": "O 1s", "atom": "O1", "which_is": "O in tBuCOOH, bonded to C, and to Hf of the surface", "atoms_like_it_with_itself": 1, "bond_lengths_ang": {"C": [1.25], "surface Hf": [2.21]}, "height_over_the_clean_face's_outermost_heavy_atom_ang": 0.4, "binding_energy_eV": {"r²SCAN": 537.28, "HSE06": 537.25, "PBEsol": 537.3}, "shifts": [{"from": "the substrate's own line", "eV": {"r²SCAN": 2.08, "HSE06": 2.06, "PBEsol": 1.95}, "initial-state_part_in_r²SCAN_eV": 0.95, "final-state_part_in_r²SCAN_eV": 1.13}, {"from": "free tBuCOOH's O bonded to C", "eV": {"r²SCAN": -0.56, "HSE06": -0.59, "PBEsol": -0.62}, "initial-state_part_in_r²SCAN_eV": 0.97, "final-state_part_in_r²SCAN_eV": -1.53}], "in_r²SCAN": {"bader_charge_without_and_with_the_hole_e": [-1.27, -0.74], "species'_gain_of_bader_electrons_with_the_hole": 0.15, "correction_for_the_hole's_images_already_included_eV": 2.75}}, {"line": "C 1s", "atom": "C2", "which_is": "C in tBuCOOH, bonded to 2 O and C", "atoms_like_it_with_itself": 1, "bond_lengths_ang": {"O": [1.25, 1.28], "C": [1.52]}, "height_over_the_clean_face's_outermost_heavy_atom_ang": 1.5, "doubt": "Its energy was slow to settle, probably as electrons drifted into a level that the hole pulls down. So every functional's value may include some or all of that transfer, and a measured line may be split, or lie higher. ", "binding_energy_eV": {"r²SCAN": 293.89, "HSE06": 294.22, "PBEsol": 293.71}, "shifts": [{"from": "free tBuCOOH's C bonded to 2 O and C", "eV": {"r²SCAN": -0.7, "HSE06": -0.61, "PBEsol": -0.79}, "initial-state_part_in_r²SCAN_eV": 0.87, "final-state_part_in_r²SCAN_eV": -1.57}], "in_r²SCAN": {"bader_charge_without_and_with_the_hole_e": [1.62, 0.5], "species'_gain_of_bader_electrons_with_the_hole": 0.23, "correction_for_the_hole's_images_already_included_eV": 2.8}}, {"line": "O 1s", "atom": "O3", "which_is": "O in tBuCOOH, bonded to H and C", "atoms_like_it_with_itself": 1, "bond_lengths_ang": {"H": [1.09], "C": [1.28]}, "hydrogen_bonds": ["donated to O, 1.35 Å from the H"], "height_over_the_clean_face's_outermost_heavy_atom_ang": 1.7, "binding_energy_eV": {"r²SCAN": 538.04, "HSE06": 538.04, "PBEsol": 538.01}, "shifts": [{"from": "the substrate's own line", "eV": {"r²SCAN": 2.83, "HSE06": 2.84, "PBEsol": 2.66}, "initial-state_part_in_r²SCAN_eV": 1.44, "final-state_part_in_r²SCAN_eV": 1.39}, {"from": "free tBuCOOH's O bonded to H and C", "eV": {"r²SCAN": -1.78, "HSE06": -1.8, "PBEsol": -1.82}, "initial-state_part_in_r²SCAN_eV": -0.14, "final-state_part_in_r²SCAN_eV": -1.64}], "in_r²SCAN": {"bader_charge_without_and_with_the_hole_e": [-1.24, -0.71], "species'_gain_of_bader_electrons_with_the_hole": 0.17, "correction_for_the_hole's_images_already_included_eV": 2.82}}, {"line": "C 1s", "atom": "C4", "which_is": "C in tBuCOOH, bonded to 3 H and C", "atoms_like_it_with_itself": 3, "bond_lengths_ang": {"H": [1.09, 1.09, 1.09], "C": [1.54]}, "height_over_the_clean_face's_outermost_heavy_atom_ang": 2.1, "binding_energy_eV": {"r²SCAN": 289.93, "HSE06": 289.98, "PBEsol": 289.88}, "shifts": [{"from": "free tBuCOOH's C bonded to 3 H and C (the mean of 3 such atoms, at 290.60 eV in r²SCAN, which lie from 290.44 to 290.69)", "eV": {"r²SCAN": -0.67, "HSE06": -0.65, "PBEsol": -0.74}, "initial-state_part_in_r²SCAN_eV": 0.42, "final-state_part_in_r²SCAN_eV": -1.09}], "in_r²SCAN": {"bader_charge_without_and_with_the_hole_e": [-0.03, -1.09], "species'_gain_of_bader_electrons_with_the_hole": 0.09, "range_of_the_like_atoms'_initial-state_shifts_from_this_one_eV": [-0.17, 0.0], "correction_for_the_hole's_images_already_included_eV": 2.93}}, {"line": "C 1s", "atom": "C5", "which_is": "C in tBuCOOH, bonded to 4 C", "atoms_like_it_with_itself": 1, "bond_lengths_ang": {"C": [1.52, 1.53, 1.54, 1.54]}, "height_over_the_clean_face's_outermost_heavy_atom_ang": 2.6, "binding_energy_eV": {"r²SCAN": 290.72, "HSE06": 290.82, "PBEsol": 290.78}, "shifts": [{"from": "free tBuCOOH's C bonded to 4 C", "eV": {"r²SCAN": -0.58, "HSE06": -0.56, "PBEsol": -0.64}, "initial-state_part_in_r²SCAN_eV": 0.41, "final-state_part_in_r²SCAN_eV": -0.99}], "in_r²SCAN": {"bader_charge_without_and_with_the_hole_e": [0.09, -0.99], "species'_gain_of_bader_electrons_with_the_hole": 0.11, "correction_for_the_hole's_images_already_included_eV": 3.0}}, {"line": "Hf 4f7/2", "atom": "Hf6", "which_is": "surface Hf bonded to 6 O, and to O of the species", "atoms_like_it_with_itself": 1, "bond_lengths_ang": {"O": [2.08, 2.13, 2.13, 2.15, 2.17, 2.26], "species O": [2.21]}, "height_over_the_clean_face's_outermost_heavy_atom_ang": -1.8, "binding_energy_eV": {"r²SCAN": 21.54, "HSE06": 21.54, "PBEsol": 21.17}, "shifts": [{"from": "the substrate's own line", "eV": {"r²SCAN": 0.21, "HSE06": 0.23, "PBEsol": 0.19}, "initial-state_part_in_r²SCAN_eV": 0.16, "final-state_part_in_r²SCAN_eV": 0.05}], "in_r²SCAN": {"bader_charge_without_and_with_the_hole_e": [2.69, 2.83], "correction_for_the_hole's_images_already_included_eV": 2.38}}], "agreement_of_the_functionals": {"shifts_whose_sign_they_agree_on": 8, "shifts_whose_sign_they_disagree_on": 0, "their_mean_span": "0.10 eV, or 8% of the shifts' mean size"}, "clean_face's_top_atoms'_binding_energies_in_r²SCAN_eV": ["O bonded to H and Hf, 0.0 Å deep: 535.96", "Hf bonded to 7 O, 1.9 Å deep: 21.28", "Hf bonded to 7 O, 2.2 Å deep: 21.59", "O bonded to H and 2 Hf, 0.6 Å deep: 536.22", "O bonded to 3 Hf, 1.3 Å deep: 534.75", "O bonded to 3 Hf, 1.2 Å deep: 535.15", "Hf bonded to 6 O, 1.9 Å deep: 21.52", "O bonded to 4 Hf, 2.8 Å deep: 535.51", "O bonded to 3 Hf, 2.0 Å deep: 534.75", "O bonded to 3 Hf, 1.7 Å deep: 535.11", "O bonded to 3 Hf, 3.2 Å deep: 535.19"], "structure": {"about": "In Å, with z along the outward normal. The atoms with lines are numbered, and the rest of the species and the slab's nearest atoms follow.", "cell_ang": [[11.87, 0.0, 0.0], [-4.945, 11.033, 0.0], [0.0, 0.0, 26.0]], "atoms": ["O1 0.00 0.00 0.00", "C2 0.66 0.16 1.05", "O3 1.79 -0.39 1.26", "C4 -0.03 2.47 1.65", "C5 0.10 1.03 2.17", "Hf6 -0.16 -0.13 -2.20", "C -1.27 0.47 2.57", "C 1.03 1.02 3.39", "H -0.64 2.51 0.75", "H 0.95 2.88 1.41", "H -0.50 3.09 2.42", "H -1.71 1.10 3.34", "H -1.96 0.43 1.73", "H -1.18 -0.55 2.97", "H 2.02 1.40 3.14", "H 0.60 1.65 4.17", "H 1.15 0.01 3.79", "H 2.15 -1.05 0.47", "O 2.77 -1.90 -0.38", "H 3.66 -2.00 -0.04", "H -2.07 1.45 -0.02", "O -0.09 -0.37 -4.27", "O 1.89 0.44 -2.20", "O -1.41 -1.76 -1.62", "O 0.97 -1.94 -2.33", "O -0.59 1.97 -1.85", "O -2.22 0.30 -3.04", "O -2.90 1.62 -0.47", "O 2.04 3.06 -1.08", "H 2.56 3.81 -0.69", "H 1.90 -3.61 -0.64", "H -3.70 0.14 -0.70", "Hf 2.95 -1.39 -2.44", "Hf 0.36 3.82 -2.16", "Hf -3.17 -1.67 -2.67", "Hf -0.31 -3.55 -2.14", "Hf -1.85 0.44 -5.14", "Hf -2.65 2.28 -2.39"]}, "run_times": ["the ground state of a slab in VASP, in PBEsol and then r²SCAN and then HSE06, with its answer to a field (143 atoms): 4,578 s on 16 vCPUs (AMD EPYC).", "a core hole of a slab in VASP, in PBEsol and then r²SCAN and then HSE06, 6 runs (143 atoms): 1,784 to 3,676 s each on 16 vCPUs (AMD EPYC, Intel Xeon)."]}